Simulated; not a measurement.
{"film": "amorphous Ga–Zn oxide (Ga:Zn = 1:2)", "defect": "one H in an oxygen vacancy", "method": "Plane-wave PAW DFT in VASP 6.6.1, with the potentials In_d, Ga_d_GW, Zn, O and H, at 450 eV, in a periodic amorphous cell of about 72 metal atoms, made self-consistent at the one k-point (¼, ¼, ¼). Each run begins with a rough one in PBEsol, which in a charged cell gives a BRMIX warning, as it starts from neutral atoms. Every run is a single point at a structure that r²SCAN relaxed in our DFT code, in a cell that a learned potential had quenched. A defect's structure is a minimum from a search about one site. It needn't be the lowest there, nor its charge the stable one. The cell has one defect for about 100 O, and a uniform background cancels any charge. Its O are matched to the perfect film's by the least movement, which also names any vacant site, and a distance from the defect is from the nearest of that site and its H. r²SCAN and LAK are meta-GGAs, and HSE06 is a screened hybrid. A quadrupole coupling, as NMR sees it, is C_Q = eQV_zz/h, where V_zz is the largest principal value in size of the electric field gradient at the nucleus, with the atoms at rest and no spin. η is that tensor's asymmetry, from 0 to 1, and near 1 the sign of C_Q means little. Q is 2.85783 for ²H, −25.58 for ¹⁷O, 772 for ¹¹⁵In, 107 for ⁷¹Ga and 122 for ⁶⁷Zn, in mb (Pyykkö, Mol. Phys. 116, 1328, 2018), the last good to 8%. The cores are frozen, so their polarisation is left out. The atoms described are any H, any hydroxyl's O, the nearest metal to any H on metal and, where electrons are trapped, the nearby metal or pair of metals whose spheres gain most s electrons in r²SCAN. Beside an H, those must also match the metals that hold the electrons in our DFT code. If that leaves no O or no metal, the most changed one is added, which is that within 4 Å whose 1s level the defect moves most, up or down. In, Ga and Zn count as bonded to O within 2.65, 2.35 and 2.5 Å, and to H within 2.45, 2.2 and 2.25, and H to O within 1.3.", "film's_making": "The film is modelled by 7 cubic, periodic and stoichiometric cells of 156 atoms, with no surface and no hydrogen of their own. A learned potential cooled each from a melt, at 30 K/ps from 1,900 to 700 K, at no pressure. Most compositions were cooled more slowly, but those like this one then tend to crystallise. 1 more of this film's cells was dropped for beginning to crystallise. r²SCAN relaxed the cells to zero pressure, though a cube keeps a shear stress of about 1 GPa, and aged them: it put a vacancy (neutral, and +2) or a proton at each O, or a hydride beside each metal atom, relaxed, undid that and relaxed again, and kept any form that was over 0.04 eV lower with no O–O or metal–metal bond. A wider search can still find lower ones. A sputtered or ALD film isn't made so, and its structure may differ.", "known_errors": "Against PySCF's r²SCAN with all electrons in 11 small molecules, the gradients at In, Ga and Zn were on average 10 to 12% too small with the usual potentials, and 2 to 4% with semicore ones, which free the next s and p shells. With either they were about 4% too small at O, and 3% too large at H. In four cells of amorphous InGaZnO₄, semicore potentials raised In's by 10%, Ga's by 9% and Zn's by 4%. No value here is corrected for that. In five defects' cells with the usual potentials, a cutoff of 600 eV or four k-points moved an element's in r²SCAN by under 1% on average. No larger cell was tried, and no second code has repeated a film.", "lab_check": "Against seven measured couplings of Zn, Ga and O in crystalline oxides and hydroxides, r²SCAN's median miss was 20%, which misses our bar of 15%, LAK's 20% and HSE06's 18%. r²SCAN's were 20 to 26% too small at three Ga, 43% at the one Zn, and up to 17% too large at three O. With semicore potentials, which we tried afterwards, its median miss was 18%. We found none at In or H, or in a film.", "series": "Quadrupole couplings: single H atoms in oxygen vacancies in amorphous Ga–Zn oxide (Ga:Zn = 1:2)", "cell": {"name": "cell 6, site 73", "atoms_with_no_defect": "Ga24 Zn48 O84", "side_Å": 12.54, "film's_density_g/cm³": 5.14}, "charge": "−1", "hydrogen_is": "H on metal", "metals_about_the_vacant_site_in_the_perfect_film": "GaZn2", "atoms_within_4_Å_of_the_defect_or_described_below,_by_their_numbers_in_this_cell,_xyz_in_Å": "the vacant site: -1.19 -0.81 1.29; H 155: 0.00 0.00 0.00; Zn 46: 0.16 -1.01 1.35; Ga 17: -2.07 -1.54 2.40; Zn 50: -1.45 0.64 -0.48; O 99: -0.64 1.86 -1.74; O 105: -3.60 -1.97 1.37; O 138: -2.92 -0.10 3.42; O 148: 1.69 0.20 2.38; O 77: 1.83 -2.16 0.93; O 95: -2.58 -0.55 -1.53; O 76: -2.62 1.85 0.63; Ga 8: 1.09 1.70 -2.40; Zn 44: -3.74 -1.63 -0.48; O 150: 1.87 0.07 -2.63; O 147: -2.12 -2.95 3.58; Zn 66: -3.13 1.58 2.54; Zn 53: -1.21 0.59 4.34; Zn 47: -1.13 2.90 1.33; Zn 31: 3.10 -0.74 1.37; O 137: 0.71 3.02 1.64; O 143: -1.36 2.24 3.32; O 72: 2.32 2.57 -1.27; Ga 2: 1.92 2.06 2.63; O 129: 1.32 -2.95 -2.14; Zn 41: 1.67 -1.02 3.95; Zn 70: 2.63 -2.89 -0.73; Zn 24: 1.19 -1.55 -3.49", "about_this_form": ["A wider search in r²SCAN has since found a lower form at this site and charge.", "Its H is bonded as at charge +1, and metals nearby trap the two further electrons. Except in Ga-rich films with no In, such forms nearly always lie over their site's form at +1 in HSE06, even with the Fermi level at the conduction edge."], "nuclei": [{"nucleus": "²H of atom 155", "is": "an H on metal", "neighbours_(and_how_many_O_each_metal_has)": "Zn at 1.66 Å (3 O), Zn at 1.69 Å (2 O); nearest O at 2.63 and 2.93 Å", "C_Q_MHz": {"r²SCAN": 0.063, "LAK": 0.065, "HSE06": 0.065}, "η": {"r²SCAN": 0.42, "LAK": 0.41, "HSE06": 0.42}}, {"nucleus": "¹⁷O of atom 150", "is": "the most changed O within 4 Å", "neighbours_(and_how_many_O_each_metal_has)": "Ga at 1.82 Å (4 O), Zn at 1.93 Å (4 O), Zn at 1.95 Å (4 O)", "from_the_defect_Å": 3.23, "in_the_perfect_film": "Ga at 1.81 Å (4 O), Zn at 1.92 Å (4 O), Zn at 1.92 Å (4 O)", "moved_from_there_Å": 0.2, "in_the_perfect_film_in_r²SCAN": {"C_Q_MHz": 5.63, "η": 0.39}, "C_Q_MHz": {"r²SCAN": 5.65, "LAK": 5.21, "HSE06": 5.84}, "η": {"r²SCAN": 0.8, "LAK": 0.84, "HSE06": 0.81}}, {"nucleus": "⁶⁷Zn of atom 50", "is": "the nearest metal to an H on metal", "neighbours": "O at 1.93, 1.95 and 2.02 Å; H at 1.66 Å; nearest metal Zn at 2.92 Å", "from_the_defect_Å": 1.66, "in_the_perfect_film": "O at 1.93, 1.94, 1.99 and 1.99 Å; nearest metal Zn at 2.80 Å", "moved_from_there_Å": 0.47, "in_the_perfect_film_in_r²SCAN": {"C_Q_MHz": 11.0, "η": 0.62}, "C_Q_MHz": {"r²SCAN": -7.1, "LAK": -7.2, "HSE06": -7.3}, "η": {"r²SCAN": 0.82, "LAK": 0.84, "HSE06": 0.84}}, {"nucleus": "⁷¹Ga of atom 17", "is": "a metal with a share of the trapped electrons", "neighbours": "O at 1.84, 1.89 and 1.96 Å; nearest metal Zn at 2.52 Å", "from_the_defect_Å": 1.59, "in_the_perfect_film": "O at 1.80, 1.82, 1.83 and 1.88 Å; nearest metal Zn at 3.10 Å", "moved_from_there_Å": 0.42, "s_electrons_gained_in_r²SCAN": 0.1, "in_the_perfect_film_in_r²SCAN": {"C_Q_MHz": -11.8, "η": 0.97}, "C_Q_MHz": {"r²SCAN": -22.1, "LAK": -23.1, "HSE06": -23.2}, "η": {"r²SCAN": 0.79, "LAK": 0.77, "HSE06": 0.78}}, {"nucleus": "⁶⁷Zn of atom 46", "is": "a metal with a share of the trapped electrons", "neighbours": "O at 2.08 and 2.21 Å; H at 1.69 Å; nearest metal Ga at 2.52 Å", "from_the_defect_Å": 1.36, "in_the_perfect_film": "O at 1.92, 1.99, 2.01 and 2.11 Å; nearest metal Zn at 2.75 Å", "moved_from_there_Å": 0.78, "s_electrons_gained_in_r²SCAN": 0.1, "in_the_perfect_film_in_r²SCAN": {"C_Q_MHz": -19.3, "η": 0.89}, "C_Q_MHz": {"r²SCAN": 24.6, "LAK": 25.3, "HSE06": 25.6}, "η": {"r²SCAN": 0.69, "LAK": 0.71, "HSE06": 0.71}}], "other_atoms_within_4_Å": {"columns": "the atom (and its neighbours), its distance from the defect in Å, C_Q in MHz in the perfect film in r²SCAN, the same here in r²SCAN, LAK and HSE06, and η here in r²SCAN", "rows": ["O 99 (Ga2Zn, was GaZn2) 2.63 3.95 4.45 4.14 4.64 0.53", "O 105 (GaZn2) 2.67 4.45 4.85 4.39 5.05 0.75", "O 138 (GaZn3) 2.83 -2.03 -2.55 -2.42 -2.59 0.63", "O 148 (GaZn3) 2.93 -2.33 -2.58 -2.40 -2.74 0.73", "O 77 (Zn4) 2.98 -1.52 1.62 1.53 1.67 0.58", "O 95 (GaZn2) 3.05 4.71 4.82 4.41 5.03 0.80", "O 76 (Zn4) 3.09 2.84 2.91 2.71 3.04 0.81", "Ga 8 (4 O) 3.14 16.7 25.6 25.8 26.7 0.91", "Zn 44 (4 O) 3.21 19.8 18.9 19.1 19.7 0.86", "O 147 (GaZn2) 3.27 4.06 2.97 2.64 3.16 0.68", "Zn 66 (4 O) 3.32 -16.5 -18.2 -18.4 -18.8 0.91", "Zn 53 (4 O) 3.35 34.9 31.8 32.5 32.1 0.64", "Zn 47 (4 O) 3.39 41.7 39.0 39.8 39.4 0.87", "Zn 31 (4 O) 3.47 -17.2 -18.4 -18.7 -19.2 0.84", "O 137 (GaZn2) 3.51 3.38 3.53 3.17 3.74 0.88", "O 143 (Zn4) 3.67 3.73 4.02 3.85 4.11 0.38", "O 72 (Ga2Zn2) 3.69 -2.21 2.21 2.12 2.32 0.81", "Ga 2 (4 O) 3.85 -11.2 -11.0 -10.9 -11.4 0.19", "O 129 (GaZn2) 3.87 4.87 5.03 4.54 5.23 0.37", "Zn 41 (4 O) 3.91 -23.7 -23.3 -23.6 -24.4 0.78", "Zn 70 (4 O) 3.97 18.3 21.4 21.7 21.5 0.29", "Zn 24 (4 O) 4.00 17.2 18.3 18.7 18.8 0.34"]}, "run_times": ["r²SCAN ground state, with core levels and field gradients, in VASP, 2 runs (156 atoms): 522 to 850 s each on 16 vCPUs (AMD EPYC, Intel Xeon).", "LAK ground state, with core levels and field gradients, in VASP (156 atoms): 497 s on 16 vCPUs (Intel Xeon).", "HSE06 ground state, with core levels and field gradients, in VASP (156 atoms): 2,872 s on 16 vCPUs (AMD EPYC)."]}